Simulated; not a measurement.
{"stack": "HfO₂/SiO₂ on Si₀.₇₅Ge₀.₂₅(001)", "model": "The clean cell has 289 atoms and is 10.9 × 10.9 Å in the plane. It repeats 16 Å of Si₀.₇₅Ge₀.₂₅, 6 Å of amorphous SiO₂, 10 Å of amorphous HfO₂ and 6 Å of amorphous SiO₂, with no vacuum. The cell is a periodic stack of 16 Å of Si₀.₇₅Ge₀.₂₅(001), at Si's r²SCAN lattice in the plane, and 10 Å of amorphous HfO₂, of about 9.5 g/cm³, with 6 Å of amorphous SiO₂ between them on each side. The alloy is ordered, and its outermost plane on each face is all Si. The channel's two faces have 24 Si–O and 4 Si–H bonds, and 2 Si–Si between their own atoms. The film has just enough oxygen to close every shell. The learned potentials NEP89 and PET-MAD melted the film and cooled it over about 160 ps, with restraints that kept the faces' chosen bonds, the layers and a small dipole, and kept it from crystallising. It was chosen from several such quenches for a clean gap and a weak field in the channel, in r²SCAN, as HfO₂/SiO₂ on Si(001), whose elements were then changed. r²SCAN made and undid 12 defects in it, to let it settle, and relaxed its atoms and its period. A real interface has many local structures, and this is only one model.", "method": "Plane-wave PAW DFT, with waves that fade out about a cutoff of 510 eV and end at 561, the one k-point (¼, ¼, ¼) and 0.01 eV of Gaussian smearing. The meta-GGA r²SCAN and the screened hybrid HSE06 each relaxed all the atoms, at a fixed lattice. A layer's band edges are calculated apart, in the same functional on a k-mesh, and lined up by the potential at its inner atoms. They are the bulk material's, and lack a thin layer's confinement, though a monolayer's are those of the lone sheet. A crystal's have r²SCAN's shift from spin–orbit coupling, which nothing else has, and a glass's lie in the tails of its bands. The edges of Si₀.₇₅Ge₀.₂₅ are its own crystal's, with the stack's lattice, over the whole zone and with r²SCAN's shift from spin–orbit coupling. The edges of amorphous SiO₂ are the mean highest filled and lowest empty levels of 6 bulk cells of about 110 atoms, less any on an atom that lacks a bond. They lie in its bands' tails, lack spin–orbit coupling, and in HSE06 scatter by 0.03 and 0.02 eV. Learned potentials quenched those cells, which were picked from more for a low energy and a wide gap, and DFT relaxed them. The edges of amorphous HfO₂ are the mean highest filled and lowest empty levels of 6 bulk cells of about 110 atoms. They lie in its bands' tails, lack spin–orbit coupling, and in HSE06 scatter by 0.10 and 0.05 eV. Learned potentials quenched those cells, which were picked from more for a low energy and a wide gap, and DFT relaxed them.", "known_errors": "Against 36 measured valence offsets at insulators, HSE06 was 0.73 eV off on average (36% of their size), mostly too low. That missed our marks, but beat predicting no change between like cases. Against 21 measured barriers for electrons, counted from either edge of the channel, HSE06 was 0.62 eV off on average (19% of their size). That missed our marks, but beat predicting no change between like cases. Laboratories differ by over 1 eV on several of these pairs, and many samples have an interlayer that these stacks lack. This stack's HSE06 barrier for holes from amorphous HfO₂ into amorphous SiO₂, as a mean over its interfaces, is 0.54 eV (53%) under the median of 2 laboratories' measurements. So small an interface with a glass has a dipole of its own: over the unstrained models of SiO₂ on Si(001), HSE06's barrier for holes runs from 3.4 to 4.1 eV, a range of 18%. G₀W₀'s edges aren't shown to be better than the hybrids'. It has no vertex terms or vibrations, its gap of Si is 1.41 eV, or 26% over the 1.12 measured at room temperature, and a start from r²SCAN made seven crystals' gaps 6 to 15% narrower.", "band_offsets": [{"at": "interface 1, the upper (001) face of Si₀.₇₅Ge₀.₂₅ under SiO₂", "from": "Si₀.₇₅Ge₀.₂₅", "into": "amorphous SiO₂", "barrier for holes, eV": {"HSE06": 4.21, "HISS": 4.73, "TASK": 3.99, "r²SCAN": 3.6}, "barrier for electrons, eV": {"HSE06": 2.34, "HISS": 2.64, "TASK": 3.67, "r²SCAN": 2.19}}, {"at": "interface 2, the first interface of SiO₂ with HfO₂", "from": "amorphous SiO₂", "into": "amorphous HfO₂", "barrier for holes, eV": {"HSE06": -0.31, "HISS": -0.39, "TASK": -0.33, "r²SCAN": -0.23}, "barrier for electrons, eV": {"HSE06": -1.61, "HISS": -1.79, "TASK": -2.85, "r²SCAN": -1.69}}, {"at": "interface 3, the second interface of SiO₂ with HfO₂", "from": "amorphous SiO₂", "into": "amorphous HfO₂", "barrier for holes, eV": {"HSE06": -0.65, "HISS": -0.76, "TASK": -0.67, "r²SCAN": -0.56}, "barrier for electrons, eV": {"HSE06": -1.27, "HISS": -1.43, "TASK": -2.51, "r²SCAN": -1.36}}, {"at": "interface 4, the lower (001) face of Si₀.₇₅Ge₀.₂₅ under SiO₂", "from": "Si₀.₇₅Ge₀.₂₅", "into": "amorphous SiO₂", "barrier for holes, eV": {"HSE06": 4.07, "HISS": 4.61, "TASK": 3.86, "r²SCAN": 3.46}, "barrier for electrons, eV": {"HSE06": 2.48, "HISS": 2.75, "TASK": 3.8, "r²SCAN": 2.33}}], "layers": [{"material": "Si₀.₇₅Ge₀.₂₅", "heights_angstrom": [-0.1, 15.8], "bulk_gap_eV": {"HSE06": 0.91, "HISS": 1.17, "TASK": 0.84, "r²SCAN": 0.57}, "the edges' shifts by G₀W₀ from HSE06, in the bulk crystal, eV": {"valence": -0.55, "conduction": -0.29}, "HSE06's slope of an electron's energy along z, eV/nm, by a fit that is drawn towards zero where the sites scatter": -0.04}, {"material": "amorphous SiO₂", "heights_angstrom": [15.8, 22.2], "bulk_gap_eV": {"HSE06": 7.47, "HISS": 8.54, "TASK": 8.5, "r²SCAN": 6.36}, "HSE06's slope of an electron's energy along z, eV/nm, by a fit that is drawn towards zero where the sites scatter": 0.72}, {"material": "amorphous HfO₂", "heights_angstrom": [22.2, 32.3], "bulk_gap_eV": {"HSE06": 5.55, "HISS": 6.36, "TASK": 5.32, "r²SCAN": 4.44}, "HSE06's slope of an electron's energy along z, eV/nm, by a fit that is drawn towards zero where the sites scatter": 0.01}, {"material": "amorphous SiO₂", "heights_angstrom": [32.3, 38.0], "bulk_gap_eV": {"HSE06": 7.47, "HISS": 8.54, "TASK": 8.5, "r²SCAN": 6.36}, "HSE06's slope of an electron's energy along z, eV/nm, by a fit that is drawn towards zero where the sites scatter": 0.14}], "this_cell's_own_gap_at_its_k_point_eV": {"HSE06": 1.6, "HISS": 1.89, "TASK": 1.52, "r²SCAN": 1.21}, "structure_in_HSE06": {"lattice_angstrom": [[10.888, 0.0, 0.0], [0.0, 10.888, 0.0], [1.063, -0.385, 38.165]], "symbols": ["Si", "Si", "Si", "Si", "Si", "Si", "Si", "Si", "Ge", "Ge", "Si", "Si", "Si", "Si", "Ge", "Ge", "Ge", "Si", "Si", "Si", "Si", "Si", "Ge", "Si", "Si", "Ge", "Si", "Si", "Si", "Si", "Si", "Ge", "Si", "Si", "Si", "Si", "Si", "Si", "Si", "Si", "Si", "Si", "Ge", "Ge", "Ge", "Ge", "Si", "Si", "Si", "Si", "Ge", "Si", "Ge", "Si", "Si", "Si", "Si", "Si", "Si", "Ge", "Si", "Ge", "Si", "Si", "Si", "Si", "Si", "Si", "Si", "Si", "Si", "Si", "Ge", "Ge", "Si", "Si", "Si", "Si", "Ge", "Ge", "Ge", "Si", "Si", "Si", "Si", "Si", "Ge", "Si", "Si", "Si", "Si", "Si", "Si", "Si", "Si", "Si", "O", "O", "O", "O", "O", "H", "O", "H", "O", "O", "O", "O", "O", "O", "O", "O", "O", "H", "O", "H", "O", "O", "Si", "O", "O", "Hf", "Hf", "O", "O", "Hf", "O", "O", "O", "O", "Si", "O", "O", "O", "Si", "Hf", "O", "Si", "O", "Hf", "Hf", "O", "O", "Hf", "O", "O", "O", "Hf", "O", "Hf", "O", "O", "O", "Si", "O", "O", "O", "O", "O", "Si", "O", "O", "O", "O", "O", "Si", "O", "Hf", "O", "Hf", "O", "O", "O", "Hf", "Si", "Hf", "O", "O", "O", "O", "Si", "Hf", "O", "O", "Si", "O", "O", "O", "Si", "O", "O", "O", "O", "O", "O", "O", "O", "Si", "O", "O", "O", "Hf", "Si", "Hf", "O", "Hf", "O", "Hf", "O", "O", "Si", "O", "O", "O", "O", "Hf", "Si", "O", "O", "O", "O", "Si", "O", "Si", "O", "O", "O", "Si", "O", "Hf", "O", "O", "O", "O", "O", "O", "O", "O", "Hf", "O", "O", "O", "Si", "O", "Hf", "O", "O", "O", "O", "Hf", "Si", "O", "Hf", "Si", "Hf", "O", "Si", "O", "O", "Hf", "O", "O", "O", "O", "O", "Hf", "O", "Hf", "Si", "O", "Si", "O", "O", "Hf", "Si", "O", "O", "Hf", "O", "O", "O", "Si", "Hf", "O", "Hf", "O", "Hf", "O", "O"], "positions_angstrom": [[1.6, 1.74, 0.34], [4.05, 3.85, 0.24], [2.0, 7.06, 0.3], [4.07, 9.39, 0.29], [7.5, 1.8, 0.51], [9.13, 3.56, 0.51], [7.2, 6.98, 0.42], [9.48, 9.26, 0.22], [0.06, 2.75, 1.78], [2.83, 0.05, 1.56], [0.24, 8.13, 1.51], [3.07, 5.5, 1.64], [5.67, 2.77, 1.63], [8.51, 0.05, 1.65], [5.58, 8.18, 1.64], [8.3, 5.39, 1.75], [1.55, 4.21, 3.0], [4.29, 1.37, 2.95], [1.52, 9.52, 2.98], [4.33, 6.8, 3.12], [6.91, 4.09, 3.15], [9.76, 1.29, 3.18], [7.02, 9.61, 2.98], [9.81, 6.79, 2.97], [0.25, -0.05, 4.48], [2.93, 2.74, 4.36], [0.2, 5.5, 4.44], [2.91, 8.2, 4.37], [5.61, 0.04, 4.38], [8.34, 2.71, 4.43], [5.65, 5.47, 4.52], [8.4, 8.16, 4.35], [1.58, 1.37, 5.81], [4.25, 4.1, 5.79], [1.56, 6.85, 5.76], [4.28, 9.55, 5.77], [6.97, 1.37, 5.76], [9.73, 4.09, 5.78], [7.04, 6.83, 5.83], [9.74, 9.52, 5.78], [0.2, 2.73, 7.16], [2.96, 0.04, 7.17], [0.18, 8.14, 7.17], [2.9, 5.48, 7.16], [5.61, 2.71, 7.15], [8.35, 0.0, 7.14], [5.65, 8.19, 7.17], [8.41, 5.47, 7.17], [1.54, 4.1, 8.55], [4.29, 1.37, 8.59], [1.57, 9.57, 8.54], [4.31, 6.82, 8.54], [6.99, 4.12, 8.54], [9.73, 1.37, 8.52], [7.0, 9.53, 8.56], [9.72, 6.79, 8.6], [0.14, 0.0, 9.91], [2.94, 2.79, 9.9], [0.2, 5.44, 9.95], [2.96, 8.17, 9.95], [5.69, 0.03, 9.93], [8.35, 2.7, 9.95], [5.63, 5.47, 9.94], [8.36, 8.18, 9.94], [1.55, 1.39, 11.12], [4.3, 4.11, 11.35], [1.56, 6.8, 11.32], [4.37, 9.56, 11.28], [6.99, 1.34, 11.39], [9.7, 4.11, 11.28], [6.98, 6.83, 11.28], [9.69, 9.54, 11.35], [0.16, 2.65, 12.54], [2.95, 0.11, 12.5], [0.2, 8.18, 12.67], [2.98, 5.53, 12.7], [5.65, 2.73, 12.75], [8.33, -0.03, 12.79], [5.68, 8.19, 12.74], [8.33, 5.47, 12.68], [1.56, 4.07, 13.87], [4.28, 1.33, 14.07], [1.64, 9.59, 13.86], [4.23, 6.91, 14.18], [6.98, 4.1, 14.15], [9.76, 1.31, 14.06], [7.03, 9.52, 14.34], [9.73, 6.85, 14.07], [0.54, 0.17, 15.28], [2.63, 2.5, 15.22], [0.02, 5.21, 15.22], [3.25, 8.77, 15.34], [5.05, -0.48, 15.38], [8.7, 2.96, 15.31], [5.84, 5.75, 15.44], [8.25, 7.83, 15.62], [-1.09, 4.1, 15.77], [1.56, 1.37, 15.72], [7.06, 6.75, 15.88], [0.3, -0.64, 16.69], [3.05, 3.29, 16.57], [0.77, 5.81, 16.33], [2.47, 8.65, 16.81], [5.29, -0.05, 16.79], [8.16, 2.2, 16.65], [5.13, 5.39, 16.86], [8.9, 8.06, 17.12], [9.38, 7.75, 38.32], [3.91, 2.37, 38.27], [4.01, 7.92, 37.99], [1.87, 1.24, 37.06], [5.44, 3.76, 36.8], [2.85, 5.87, 37.07], [5.78, 9.58, 37.25], [8.11, 0.77, 37.23], [10.68, 3.61, 37.35], [7.87, 5.98, 37.13], [10.81, 9.19, 36.78], [13.47, 3.38, 18.12], [2.66, 1.91, 18.74], [-10.74, 11.16, 22.5], [19.75, 2.49, 28.54], [19.18, 7.57, 26.94], [12.82, 6.89, 28.23], [6.21, -0.74, 25.05], [14.49, -0.53, 30.68], [16.15, 15.05, 21.59], [-7.19, 8.77, 26.19], [10.04, 5.91, 18.17], [28.24, -5.88, 23.99], [9.98, 3.42, 34.9], [2.84, 3.15, 22.33], [12.83, -10.05, 31.76], [7.46, -0.95, 32.48], [3.01, 7.19, 22.53], [-7.52, 5.46, 28.65], [5.4, -11.3, 29.81], [7.52, 0.54, 20.4], [17.25, -4.23, 21.66], [16.88, -2.1, 21.45], [22.71, 2.7, 27.32], [-4.2, 6.26, 26.49], [14.12, 5.76, 21.83], [7.49, 3.6, 25.18], [-6.16, -4.95, 33.1], [29.07, 14.35, 29.57], [9.88, 10.98, 32.44], [16.48, -9.01, 29.36], [12.34, 0.77, 27.02], [20.84, 5.85, 28.91], [24.48, -7.89, 26.05], [6.2, 1.55, 35.66], [20.15, 12.75, 30.43], [10.76, 19.01, 35.53], [14.31, -3.29, 34.98], [11.44, 1.25, 20.04], [2.44, 5.19, 34.58], [30.62, 26.64, 24.11], [27.63, -8.4, 31.41], [5.31, 4.64, 18.27], [8.8, 2.48, 35.43], [9.17, 7.84, 32.36], [10.35, -1.95, 21.78], [7.05, 1.21, 21.79], [-5.99, -7.21, 28.63], [7.71, 8.4, 32.1], [13.12, -7.11, 28.48], [6.5, 4.91, 28.06], [5.94, -5.33, 19.45], [22.05, -3.03, 32.3], [11.18, -2.19, 34.1], [-3.64, 12.02, 28.34], [4.15, 8.23, 22.04], [17.71, -0.25, 26.91], [-1.1, 7.5, 18.36], [2.15, -3.58, 26.17], [9.26, 7.45, 35.41], [9.54, 15.52, 30.92], [11.0, 3.06, 25.42], [0.94, 6.97, 35.89], [15.71, 2.59, 32.67], [6.57, 0.85, 23.68], [11.27, -16.98, 23.31], [13.28, -3.69, 32.42], [7.81, 1.22, 35.72], [11.24, -15.98, 32.77], [24.99, 9.83, 32.86], [14.61, 12.39, 30.06], [21.27, 1.02, 21.22], [7.81, -6.36, 21.25], [11.95, 3.68, 31.82], [6.51, 7.58, 32.92], [6.5, -2.07, 27.72], [14.37, 2.51, 35.5], [8.4, 12.87, 24.16], [5.57, -17.77, 26.09], [10.63, 10.61, 24.9], [17.27, -4.96, 33.25], [8.26, 21.83, 34.71], [-7.55, 28.99, 24.21], [6.66, -0.82, 20.13], [13.24, 2.96, 30.36], [2.44, 6.44, 35.6], [5.76, 8.33, 29.55], [0.33, 8.25, 18.36], [10.89, -10.41, 30.74], [11.78, -12.43, 31.04], [15.33, 9.19, 24.29], [16.31, 14.19, 34.01], [7.81, 12.58, 32.8], [8.41, 0.24, 33.09], [1.27, -12.66, 27.03], [9.63, 4.89, 35.44], [1.96, 10.27, 18.82], [4.88, 12.82, 23.73], [0.69, 9.23, 23.29], [10.5, 4.49, 18.8], [20.67, 27.77, 26.77], [15.3, 8.48, 31.06], [6.47, -7.36, 18.06], [10.71, 4.71, 20.38], [10.58, -6.41, 32.13], [7.19, 5.83, 34.67], [13.63, 11.35, 33.15], [3.83, -17.18, 24.01], [13.78, 5.1, 30.54], [13.65, 9.71, 29.04], [5.11, 2.77, 35.54], [-2.91, 14.64, 27.07], [7.57, -4.26, 23.48], [12.46, 1.82, 23.88], [12.81, 0.77, 34.47], [33.58, 12.75, 29.52], [23.14, 16.37, 25.61], [25.28, 3.38, 32.22], [3.82, 4.21, 18.78], [9.22, 3.47, 18.63], [25.52, -4.87, 26.67], [3.12, 1.03, 22.93], [29.15, -2.68, 30.54], [13.8, 11.46, 21.02], [9.02, 7.75, 19.79], [1.95, 1.94, 35.6], [20.81, 1.45, 27.2], [21.3, 6.03, 24.89], [21.27, 3.91, 28.36], [-2.87, -15.61, 28.71], [21.95, -3.96, 30.27], [20.19, 6.57, 22.23], [18.81, 14.12, 31.56], [7.86, 2.71, 18.15], [7.84, -2.34, 22.2], [-0.46, 12.43, 24.11], [2.05, 11.64, 19.67], [15.92, 27.69, 25.15], [-8.3, 20.85, 23.44], [8.49, 6.04, 35.63], [9.77, 3.57, 33.24], [20.91, 13.29, 22.06], [9.7, 4.46, 21.99], [9.97, -2.96, 28.18], [-1.78, 22.02, 20.61], [28.34, -9.21, 25.68], [1.55, 18.59, 22.31], [19.61, -3.45, 24.94], [14.94, 7.94, 33.12], [4.25, 1.11, 33.04], [10.52, 10.42, 26.95], [9.19, 7.98, 21.39], [8.6, -1.13, 26.68], [3.87, 15.26, 22.35], [11.95, 14.87, 18.23], [14.59, -10.56, 25.23], [15.42, 13.07, 25.87], [1.28, 9.36, 17.66], [0.62, 13.76, 35.24], [5.87, -14.17, 24.21], [13.4, 16.07, 32.62], [4.68, 0.89, 27.51], [7.07, -5.98, 32.25], [-0.27, -0.57, 29.03], [6.37, 5.18, 20.96], [24.79, -0.42, 27.07], [11.45, -3.06, 24.82], [12.72, 3.83, 24.34], [16.3, -0.64, 22.74], [11.71, 8.5, 29.14], [26.99, -4.5, 29.01], [-3.42, 1.49, 19.11]]}, "run_times": ["r²SCAN relaxation (289 atoms): 197 s on 16 vCPUs (AMD EPYC).", "r²SCAN single point with a search for lower states in the DFT code (289 atoms): 242 s on 32 vCPUs (AMD EPYC).", "HSE06 relaxation (289 atoms): 642 s on 32 vCPUs (AMD EPYC).", "HSE06 single point with a search for lower states in the DFT code (289 atoms): 87 s on one H200.", "HISS single point with a search for lower states in the DFT code (289 atoms): 105 s on one H100.", "TASK single point with a search for lower states in the DFT code (289 atoms): 222 s on 32 vCPUs (AMD EPYC)."]}